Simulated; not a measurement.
{"formula": "CaZr3Rh4", "space_group": "R-3m", "property": "Bader charges", "method": {"name": "r²SCAN, with Bader's analysis of the density", "program": "our DFT code", "known_error": "In our tests on over 100 crystals, our DFT code's and VASP's mean charges of an element differed by 0.01 e in the median, and by about 0.3 e at most, in perchlorates, where our DFT code's match a calculation with all the electrons."}, "notes": ["Sites are numbered by element in the order of the structure's list, and are given only where an element's atoms differ by 0.05 e or more.", "A Bader charge is not an oxidation state: in a salt it's usually smaller, and in an alloy it also counts how the atoms share the space.", "Our own script averages the atoms' charges, and gives any maximum of the density on a bond between two like atoms of a non-metal or metalloid to those atoms.", "Electrons between the atoms, as in an electride, count as an atom's unless the density has a maximum there."], "values": {"mean_charges_e": {"Ca": 1.28, "Zr": 1.61, "Rh": -1.53}, "charges_of_unlike_sites_e": {"Zr1": 1.66, "Zr2": 1.59, "Rh1": -1.41, "Rh2": -1.65}, "mean_basin_volumes_Å3": {"Ca": 12.1, "Zr": 13.8, "Rh": 23.2}}, "structure": {"cell": {"a": 4.649, "c": 23.433}, "sites": [["Ca", "3a", 0, 0, 0], ["Zr", "3b", 0, 0, 0.5], ["Zr", "6c", 0, 0, 0.2507], ["Rh", "6c", 0, 0, 0.1322], ["Rh", "6c", 0, 0, 0.3867]], "relaxed_in": "r²SCAN", "starting_structure": "a calculated one from the Alexandria database"}, "ground_state": {"method": "r²SCAN", "program": "our DFT code", "energy_above_hull_meV_per_atom": 61, "magnetic_order": "none"}, "run_times": {"this_property": ["Our DFT code, r²SCAN single point with Bader charges (8 atoms, 784 k-points): 15 s on 4 vCPUs (AMD EPYC)."]}}